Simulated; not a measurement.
{"formula": "CeCd3P3", "space_group": "P6_3/mmc", "property": "magnetic ordering temperature, exchange couplings and magnons", "method": {"name": "r²SCAN fit to collinear orders' energies, with a classical Monte Carlo", "program": "The DFT code and UppASD 6.0.2", "known_error": "Our tests had too few crystals with such spins to give its error."}, "notes": ["These values belong to the calculated collinear order, which may well not be the real one, and another order would have others.", "The couplings are from the energies of collinear orders, with the relaxed crystal held. 9 runs were made, in cells of up to 28 atoms. The k-meshes have 30 to 98 points.", "The Curie–Weiss temperature is much rougher than an ordering temperature, and can have the wrong sign where couplings compete.", "With the same couplings, quantum spins S would have mean-field and Curie–Weiss temperatures (S + 1)/S times as large as these classical ones.", "The remaining notes are on the crystal's structure and ground state.", "r²SCAN leaves the 4f electron of trivalent Ce at the Fermi level, which can make an insulator a metal. A partly filled 4f shell has several states in r²SCAN, and a calculation can end in one that is up to 0.1 eV per atom above the lowest.", "In our tests on intermetallic compounds and pnictides of trivalent Ce, HSE06 narrowed the gap in over a third, and widened it in most others. So the gap in r²SCAN can be too wide as well as too narrow.", "r²SCAN can choose the wrong magnetic order, or give one to a crystal that really has none."], "caution": "Some of these results are doubtful; see the notes after them.", "values": {"neel_temperature_K": null}, "structure": {"cell": {"a": 4.296, "c": 21.093}, "sites": [["Ce", "2a", 0, 0, 0], ["Cd", "2c", "1/3", "2/3", 0.25], ["Cd", "4f", "1/3", "2/3", 0.6271], ["P", "2d", "1/3", "2/3", 0.75], ["P", "4f", "1/3", "2/3", 0.0782]], "relaxed_in": "r²SCAN", "starting_structure": "a calculated one, made by putting other elements into a structure from the Materials Project or the Crystallography Open Database and relaxing it with the learned potential PET-OMat"}, "ground_state": {"method": "r²SCAN", "program": "dft", "energy_above_hull_meV_per_atom": 0, "magnetic_order": "antiferromagnetic", "kind_of_order_is_decided_in_this_method": false}, "notes_on_the_results": {"notes": ["Those differ slightly, which adds to the error of any difference between the runs, and can by itself fail a check.", "Because of the f moments of Ce, none of the figures below is given as a value.", "They are fitted to E = −Σ J e·e over pairs of unit vectors, so a positive J favours parallel spins. There are 2 couplings, out to 10.5 Å, which take in those of longer bonds. The fit has no separate term for 2 bonds within that reach, the shortest at 7.44 Å, so their couplings are either missing or taken in by others. The model lacks a coupling between spins two steps apart along a row of neighbours, at 8.6 Å, which no order in a merely doubled cell can show. The fit misses the energies by 0.01 meV per spin, where those energies span 0.77 meV per spin. The spins are Ce 1.0 μB, by the orders' net moments. Spin–orbit coupling is left out, and the functional describes the f moments of Ce badly, so what follows may be far from the truth.", "The chief couplings in meV, each with the first atom's number of such neighbours and how their spins lie: Ce–Ce −0.17 (6 at 4.30 Å, 67% opposed), −0.03 (2 at 10.55 Å, opposed).", "All of one atom's couplings add up to: Ce +0.40 meV. In such a sum each counts as positive where it favours this order. In the model, parallel spins lie 0.75 meV per spin above this order, with the structure held.", "Cooled in UppASD, the model ends in a spiral or canted state, 0.09 meV per spin below this order. That gain is 30.1% of the cooled state's energy. In that state the Ce–Ce pairs at 4.30 Å that are parallel in this order have a mean cosine of −0.50, and the Ce–Ce pairs at 4.30 Å that are opposed in this order have a mean cosine of −0.50.", "In a classical Monte Carlo (UppASD) the cooled state orders at 1.1 K, against 2.2 K in mean field. That state isn't the collinear order that was calculated. The Curie–Weiss temperature is −4.3 K for these classical spins.", "The remaining notes are on the crystal's structure and ground state.", "The magnetic order is undecided, since the lowest states are too close to rank with confidence.", "The gap depends on the order: in r²SCAN and on the same k-points, another state, with a net moment of 1.0 μB per formula unit, has a gap that is 0.08 eV narrower."]}, "run_times": {"this_property": ["r²SCAN single point, 3 runs (28 atoms, spin-polarised): from 82 s (30 k-points) to 2.0 min (48 k-points) on 16 vCPUs (Intel Xeon), summing to 5.1 min.", "r²SCAN single point, 2 runs (14 atoms, 98 k-points, spin-polarised): 50 s each on 4 vCPUs (Intel Xeon).", "r²SCAN single point, 4 runs (28 atoms, spin-polarised): from 13 s (49 k-points) to 29 s (48 k-points) on 16 vCPUs (Intel Xeon), summing to 83 s.", "UppASD, classical Heisenberg Monte Carlo temperature scan with the model's ground state (4 spins and 16 couplings per cell, supercells of some thousands of spins): 26 s on 16 vCPUs (Intel Xeon).", "Together these used 2.0 vCPU-hours."]}}